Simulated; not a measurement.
{"formula": "Sc5NCl8", "space_group": "C2/m", "property": "relaxed structure and formation energy", "method": {"name": "r²SCAN", "program": "dft", "known_error": "On oxides and halides in our tests, it missed measured formation enthalpies by 0.07 eV per atom and volumes by 1% on average. Its competing phases and elements may have used any of our builds. Put on one zero, their energies agreed within 0.13 meV per atom in nine of ten, but about one magnetic run in fifty ended in another state."}, "notes": ["The hull is built from a list of measured and predicted phases of these elements, in the same method. Most of those were relaxed by a learned potential and then loosely by DFT, which in a few left the potential's cell as it was.", "In our tests the cohesive energies of 22 transition metals missed by 0.4 eV per atom on average, and a compound carries its elements' errors in proportion.", "The states at the Fermi level are averaged over about 0.1 eV.", "A label such as Sc1 counts that element's sites, in the structure's order.", "The formation energy is relative to hcp Sc (ferromagnetic in r²SCAN, unlike the real metal; the moments lower that metal by about 40 meV per Sc atom), N₂ molecules and Cl₂ molecules.", "Our list of phases has no other structure of this formula, so none was compared.", "Without a U, r²SCAN can turn an insulating oxide or halide with moments into a metal.", "r²SCAN can give a metal moments that are too large, or that the real one lacks, and can choose the wrong order."], "caution": "Some of these results are doubtful; see the notes after them.", "structure": {"cell": {"a": 17.919, "b": 3.509, "c": 12.024, "beta": 130.04}, "sites": [["Sc", "2a", 0, 0, 0], ["Sc", "4i", 0.1572, 0, 0.6682], ["Sc", "4i", 0.4897, 0, 0.6114], ["N", "2c", 0, 0, 0.5], ["Cl", "4i", 0.0258, 0, 0.2354], ["Cl", "4i", 0.303, 0, 0.4394], ["Cl", "4i", 0.3287, 0, 0.1662], ["Cl", "4i", 0.3679, 0, 0.8929]], "relaxed_in": "r²SCAN", "before_relaxation": {"source": "a calculated one from the Materials Project", "space_group": "C2/m", "cell": {"a": 17.906, "b": 3.502, "c": 12.043, "beta": 130.03}, "sites": [["Sc", "2a", 0, 0, 0], ["Sc", "4i", 0.1581, 0, 0.6702], ["Sc", "4i", 0.4888, 0, 0.6109], ["N", "2c", 0, 0, 0.5], ["Cl", "4i", 0.0279, 0, 0.2376], ["Cl", "4i", 0.3016, 0, 0.4372], ["Cl", "4i", 0.3294, 0, 0.1653], ["Cl", "4i", 0.3672, 0, 0.8937]]}}, "values": {"formation_energy_eV_per_atom": -2.239, "energy_above_hull_meV_per_atom": 1, "cohesive_energy_eV_per_atom": 4.76, "band_gap_eV": 0.0, "states_at_fermi_level_per_eV_per_atom": 0.28, "unenhanced_sommerfeld_coefficient_mJ_per_K2_per_mol_of_atoms": 0.66, "density_g_per_cm3": 3.0, "volume_Å3_per_atom": 20.67, "magnetic_order": "ferromagnetic", "kind_of_order_is_decided_in_this_method": true, "net_moment_μB_per_formula_unit": 0.22, "dimensions_of_bonding": 3, "is_polar": false, "nearest_neighbours_Å": {"Sc–N": 2.17, "Sc–Cl": 2.53}, "neighbours": {"Sc1": "6 Cl (4 at 2.53 and 2 at 2.56 Å) [ScCl₆ octahedron]", "Sc2": "1 N at 2.17 Å, 5 Cl (4 at 2.54 and 1 at 2.90 Å) and 4 Sc at 3.15 Å [ScNCl₅ octahedron, uneven bonds, angles 81 to 98°]", "Sc3": "2 N at 2.29 Å (100° apart), 4 Cl (2 at 2.56 and 2 at 2.68 Å) and 5 Sc (1 at 2.93 and 4 at 3.15 Å) [ScN₂Cl₄ octahedron, angles 82 to 100°]", "N": "6 Sc (2 at 2.17 and 4 at 2.29 Å)", "Cl1": "3 Sc (1 at 2.56 and 2 at 2.68 Å)", "Cl2 and Cl3": "3 Sc at 2.54 to 2.56 Å", "Cl4": "3 Sc (2 at 2.53 and 1 at 2.90 Å, the nearest two 88° apart)"}, "lowest_mixture_of_other_formulas": [{"formula": "Sc4NCl6", "space_group": "Pbam", "share_of_atoms": 0.524, "formation_energy_eV_per_atom": -2.246, "structure_is_from": "the Materials Project"}, {"formula": "Sc7NCl12", "space_group": "R-3", "share_of_atoms": 0.476, "formation_energy_eV_per_atom": -2.234, "structure_is_from": "the Materials Project"}], "energy_above_that_mixture_meV_per_atom": 1}, "notes_on_the_results": {"notes": ["A learned potential took the relaxation's first steps, and DFT finished it. Its relaxation looked for no distortion of lower symmetry, except any that an order of spins or orbitals brings. A separate calculation of its harmonic phonons, in the same method, gave an imaginary mode. That may mean that the crystal would distort at 0 K, but in a metal or a magnet it can also be only an error of that calculation. These values are for the structure as given.", "Through its 6 Cl, Sc1 shares edges with 2 Sc, and corners with 8 Sc (Sc–Cl–Sc 135 to 137°). Through its 1 N and 5 Cl, Sc2 shares edges with 6 Sc, and corners with 3 Sc (Sc–N/Cl–Sc 135 to 180°). Through its 2 N and 4 Cl, Sc3 shares edges with 7 Sc, and corners with 4 Sc (Sc–N/Cl–Sc 137 to 180°).", "The relaxed crystal is itself among the listed phases, one from the Materials Project, and the Materials Project or the COD lists a sample in its space group."]}, "run_times": {"relaxation_and_ground_state": ["r²SCAN single point, 2 runs (14 atoms): 13 s (81 k-points, light settings) and 22 s (40 k-points, spin-polarised) on 4 vCPUs (AMD EPYC).", "r²SCAN single point, 11 runs: from 9 s (14 atoms, 96 k-points, spin-polarised, light settings) to 51 s (28 atoms, 40 k-points, spin-polarised, light settings) on 16 vCPUs, summing to 3.9 min.", "r²SCAN relaxation, 2 runs (14 atoms, 135 k-points): 9 s (4 steps) and 32 s (spin-polarised, 6 steps) on 16 vCPUs (AMD EPYC).", "r²SCAN single point with band energies (14 atoms, 320 k-points, bands at 241 k-points, spin-polarised): 43 s on 16 vCPUs (AMD EPYC).", "Together these used 87 vCPU-minutes."]}}